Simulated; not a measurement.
{"formula": "SnNbS2", "space_group": "P6_3/mmc", "property": "surface energy and work function", "of": {"face": "(0 0 0 1)", "terminations": ["S, with Nb at 1.55 Å beneath it as cut", "Sn, with S at 2.81 Å beneath it as cut"]}, "method": {"name": "r²SCAN on a slab", "program": "dft", "known_error": "In our r²SCAN tests, work functions were 0.2 eV too low on average and up to 0.7 (37 faces of 16 crystals), and five elements' mean surface energies within 21% of measurement; compounds' are untested."}, "notes": ["The surface stress is rough: in our test on one face of a metal, it went from 0.8 to 1.9 N/m with the mesh and the thickness.", "The cut breaks 10.3 Sn–S (2.81 Å) bonds per nm², for the two new faces together.", "The slab's two sides differ, so its energy and stress are their means, and any pair of numbers is in the order of the terminations.", "The slab is bare and stoichiometric. A learned potential (PET-OMat) chose its cut and starting positions, from which r²SCAN relaxed it, with its middle held. A reconstruction may have been missed, and no other thickness was tried.", "The values leave out spin–orbit coupling."], "structure": {"cell": {"a": 3.345, "c": 17.426}, "sites": [["Sn", "2a", 0, 0, 0], ["Nb", "2c", "1/3", "2/3", 0.25], ["S", "4e", 0, 0, 0.161]], "relaxed_in": "r²SCAN", "starting_structure": "a measured one from the Crystallography Open Database", "slab": {"atoms": 8, "thickness_A": 17.4, "surface_cell": {"a": 3.35, "b": 3.34, "gamma": 120.0}}}, "values": {"mean_surface_energy_J_per_m2": 0.43, "work_function_eV": [6.03, 3.26], "mean_tensile_surface_stress_averaged_over_directions_N_per_m": -0.5, "outer_atoms_move_out_from_slab_middle_A": [{"S": -0.04}, {"Sn": -0.2}]}, "ground_state": {"method": "r²SCAN", "program": "dft", "energy_above_hull_meV_per_atom": 0, "magnetic_order": "none"}, "run_times": {"this_property": ["The learned potential PET-OMat, first guess at the structure, which DFT may not use (8 atoms): 10 s on 4 vCPUs (Intel Xeon).", "The learned potential PET-OMat, screening and relaxations of candidate slabs, 3 runs (at most 112 atoms): from 53 s (1 face) to 4.3 min (13 faces) on 16 vCPUs (AMD EPYC), summing to 6.7 min.", "r²SCAN relaxation in a fixed cell (8 atoms, 121 k-points, cell with vacuum, 4 steps): 21 s on 4 vCPUs (AMD EPYC).", "r²SCAN relaxation in a fixed cell, 4 runs (cell with vacuum): from 35 s (32 atoms, 33 k-points, 6 steps) to 7.0 min (64 atoms, 18 k-points, 14 steps) on 16 vCPUs (AMD EPYC), summing to 12 min.", "r²SCAN single point, 4 runs (8 atoms): from 18 s (289 k-points, cell with vacuum) to 2.0 min (1,564 k-points) on 4 vCPUs (AMD EPYC), summing to 4.0 min.", "r²SCAN single point, 6 runs: from 46 s (16 atoms, 828 k-points) to 3.7 min (64 atoms, 36 k-points, cell with vacuum) on 16 vCPUs (AMD EPYC), summing to 9.7 min.", "Together these used 7.9 vCPU-hours.", "These runs were for 5 cuts of its faces together."]}}